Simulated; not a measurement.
{"formula": "La2AgIn2", "space_group": "C2/m", "property": "orbital make-up of the electronic states", "method": {"name": "r²SCAN, with Löwdin's projections of the states", "program": "our DFT code", "known_error": "In our tests on 61 crystals, our DFT code and VASP agreed within 0.05 eV on a centre and 1 point on a share nine times in ten, but another choice of orbitals often changes a share by 10 to 60% of itself, and typically moves a centre by 0.1 eV, or by 0.3 for an early metal's d and 0.7 for a metal's p."}, "notes": ["Our DFT code projects the states on free atoms' orbitals, made orthogonal by Löwdin's method, and our own script averages over energy, so counts and shares are approximate.", "A shell's centre is the mean energy of the middle 80% of its filled states, over all its element's atoms, and its marks are the means around their 10% and 90% points. Its count includes its share of the bonds, so a formally empty shell has one too.", "Energies are from the Fermi level, and states are counted down to −12 eV, or −17 for La 5d, In 5s and In 5p. A shell may have gaps between its marks, so its centre is a mean and needn't be a level. Weight in a distant band can pull a mark far out, and the centre too.", "Densities of states are of both spins, and are converged to about 5%, except beside narrow peaks and in dips. Those at the Fermi level are averaged over about 0.1 eV, so beside a steep edge they take in its tail.", "The rest of the states lies in shells that aren't named, such as most elements' outer s, or in no orbital, as between the atoms. Most metals' empty p shells aren't projected on, so their neighbours' counts and shares take in part of that weight.", "The d shell of La is wide enough to take in part of the neighbours' states, so its weight in the filled states and at the Fermi level can be too high.", "The f shell of La is empty in the free atom, so its count is mixed in from other states, and its weight in the filled states and at the Fermi level depends much on the projection.", "These states are calculated without spin–orbit coupling, which would split In 5p."], "caution": "The crystal's structure or ground state is in some doubt; see the notes after the results.", "structure": {"cell": {"a": 11.443, "b": 4.883, "c": 11.726, "beta": 117.27}, "sites": [["La", "4i", 0.0224, 0, 0.3346], ["La", "4i", 0.181, 0, 0.1077], ["Ag", "4i", 0.2743, 0, 0.6551], ["In", "4i", 0.3579, 0, 0.4351], ["In", "4i", 0.4757, 0, 0.1155]], "relaxed_in": "r²SCAN", "starting_structure": "a calculated one from the Alexandria database"}, "values": {"filled_shells": {"La 5d": {"electrons_per_atom": 2.0, "centre_eV": -1.6, "lower_mark_eV": -5.3, "upper_mark_eV": -0.2}, "La 4f": {"electrons_per_atom": 0.1, "centre_eV": -0.97, "lower_mark_eV": -4.0, "upper_mark_eV": -0.1}, "Ag 4d": {"electrons_per_atom": 9.7, "centre_eV": -4.88, "lower_mark_eV": -5.4, "upper_mark_eV": -4.3}, "In 5s": {"electrons_per_atom": 1.2, "centre_eV": -5.41, "lower_mark_eV": -6.9, "upper_mark_eV": -2.5}, "In 5p": {"electrons_per_atom": 2.3, "centre_eV": -1.49, "lower_mark_eV": -4.6, "upper_mark_eV": -0.3}}, "states_at_the_fermi_level_per_eV_per_atom": 0.76, "mean_states_per_eV_per_atom_in_ranges_from_the_fermi_level": {"−1.5 to 0 eV": 0.82, "−0.3 to 0 eV": 0.91, "0 to 0.3 eV": 0.62, "0 to 1.5 eV": 0.74}, "shares_at_the_fermi_level_percent": {"La 5d": 49, "In 5p": 37, "La 4f": 5, "Ag 4d": 2, "In 5s": 1, "the rest": 6}, "states_at_the_fermi_level_per_eV_per_atom_of_its_element": {"La 5d": 0.93, "La 4f": 0.1, "Ag 4d": 0.065, "In 5s": 0.02, "In 5p": 0.69}}, "ground_state": {"method": "r²SCAN", "program": "our DFT code", "energy_above_hull_meV_per_atom": 35, "magnetic_order": "none"}, "notes_on_the_results": {"notes": ["Within 1.5 eV of the Fermi level the density of states, per eV and atom and averaged over about 0.1 eV, is highest (1.42) at the upper end of that range. Within 1.5 eV of the Fermi level it is lowest (0.39) at the lower end of that range.", "The remaining notes are on the crystal's structure and ground state.", "The crystal's relaxation moved far from the starting structure."]}, "run_times": {"this_property": ["Our DFT code, r²SCAN single point with density of states (10 atoms, 8×8×8 k-mesh, 15×15×15 k-mesh for the density of states): 3.5 min on 16 vCPUs (Intel Xeon)."]}}